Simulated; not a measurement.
{"formula": "RbKSiSe3", "space_group": "C2/m", "property": "refractive index and optical absorption", "method": {"name": "r²SCAN+rVV10 by independent particles, moved to HSE06's gap, without excitons, local fields, phonons or spin–orbit coupling", "program": "dft", "known_error": "In our tests on 54 crystals with direct gaps over 1.2 eV, it missed the refractive index measured below the gap by 3% on average, while Abbe numbers were about a quarter too high, and absorption near the edge was often only half the measured."}, "notes": ["The onsets share the error of HSE06's gap. In our tests on 150 semiconductors to which it gave 1 to 4 eV, HSE06 missed the measured gap by 0.3 eV on average, and was up to about 1 eV too narrow in ionic ones.", "Coordinates of k are in the reciprocal axes of the conventional cell.", "The remaining notes are on the crystal's structure and ground state.", "The gap in r²SCAN+rVV10 is typically 20 to 30% too narrow, by our tests."], "caution": "The crystal's structure or ground state is in some doubt; see the notes after the results.", "structure": {"cell": {"a": 13.442, "b": 6.993, "c": 9.598, "beta": 123}, "sites": [["Rb", "4i", 0.0865, 0, 0.3697], ["K", "4i", 0.3143, 0, 0.1857], ["Si", "4i", 0.3836, 0, 0.8193], ["Se", "4g", 0, 0.2525, 0], ["Se", "4i", 0.2061, 0, 0.785], ["Se", "4i", 0.3913, 0, 0.5939]], "relaxed_in": "r²SCAN+rVV10", "starting_structure": "a calculated one, made by putting other elements into a structure from the Materials Project or the Crystallography Open Database and relaxing it with the learned potential PET-OMat"}, "values": {"refractive_index_at_long_wavelengths": 2.03, "electronic_permittivity": 4.12, "refractive_index_at_589_nm": 2.11, "refractive_index_at_589_nm_by_polarisation": {"along b": 2.02, "nearly perpendicular to the bc plane": 2.15, "at 4° from c": 2.16}, "birefringence_at_long_wavelengths": 0.11, "birefringence_at_589_nm": 0.132, "abbe_number": 17, "onset_of_direct_absorption_at_1_per_μm_eV": 3.52, "onset_above_band_gap_eV": 0.64, "onset_of_direct_absorption_at_10_per_μm_eV": 4.16, "direct_absorption_at_589_nm_per_μm": 0, "efficiency_of_an_ideal_solar_cell_0.5_μm_thick_by_direct_absorption_percent": 1.2}, "ground_state": {"method": "r²SCAN+rVV10", "program": "dft", "energy_above_hull_meV_per_atom": 9, "magnetic_order": "none"}, "notes_on_the_results": {"notes": ["Every transition is moved up by 0.58 eV, which makes the least direct gap 3.02 eV, as in HSE06. The band gap in HSE06 is 2.88 eV, and without phonons nothing is absorbed between the two.", "The transition across r²SCAN+rVV10's least direct gap, at the zone-boundary point k = (1, 0, −0.5), is forbidden or nearly so: its Kane energy 2|p|²/m is under 0.01 eV. The first transition at that point whose mean Kane energy is 1 eV or more lies 1.07 eV higher.", "Direct absorption that is under 1 per μm, but can still matter in a thick piece, begins at the least direct gap of 3.02 eV.", "Some polarisation reaches 1 per μm at 3.47 eV, and at 3.80 eV all of them do, a spread of 0.33 eV. The first polarisation lies along b and the last at 47° from c, 90° apart.", "Up to 10 eV, the mean ε₂, smoothed by 0.1 eV, has peaks of 7.7 at 7.2 eV and 7.5 at 7.9 eV.", "Sunlight (AM1.5G) offers 2.6 mA/cm² above the band gap of 2.88 eV, of which a film 500 nm thick on a mirror, with no reflection at its front, absorbs 0.5 by direct transitions. With only the radiative loss of a perfect absorber with that gap, a film's efficiency would be 1.2%.", "The remaining notes are on the crystal's structure and ground state.", "The crystal lies 9 meV per atom above another structure of this formula, one from OQMD in space group C2/m too but with its atoms arranged differently."]}, "run_times": {"this_property": ["HSE06 single point with band energies (12 atoms, 30 k-points, bands at 5 k-points): 25 s on 16 vCPUs (Intel Xeon).", "r²SCAN+rVV10 single point with independent-particle optics (12 atoms, 48 k-points, 136 bands, k·p interpolation between the k-points): 1.8 min on 4 vCPUs (Intel Xeon).", "r²SCAN+rVV10 single point with independent-particle optics (12 atoms, 48 k-points, 1 k-point for the optics, 24 empty bands): 60 s on 4 vCPUs (Intel Xeon).", "Together these used 18 vCPU-minutes."]}}